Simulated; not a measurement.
{"formula": "Ti2NiGa2", "space_group": "P4/mbm", "property": "electric field gradients and quadrupole couplings", "method": {"name": "r²SCAN", "program": "our DFT code", "known_error": "In our tests on 74 crystals, 83 quadrupole couplings of various elements lay typically 10% from the measured ones, and within 25% four times in five, though small ones can be far off."}, "notes": ["The gradients are for atoms at rest. Vzz is the tensor's principal value of largest size. A coupling is the size of eQVzz/h, for the isotope's tabulated quadrupole moment Q (Stone, IAEA, INDC(NDS)-0833, 2021).", "The gradient at Ni is less sure than the known error says. In our repeats of gradients over 0.3 × 10²¹ V/m² that passed our other checks, our DFT code's and VASP's sizes differed by over a quarter at 17 of 48 sites of Ni and 12 of 44 of Ir, against 4% of all others."], "caution": "Some of these results are doubtful; see the notes after them.", "structure": {"cell": {"a": 6.138, "c": 3.95}, "sites": [["Ti", "4g", 0.1674, 0.6674, 0], ["Ni", "2b", 0, 0, 0.5], ["Ga", "4h", 0.3579, 0.8579, 0.5]], "relaxed_in": "r²SCAN", "starting_structure": "a calculated one from the Alexandria database"}, "values": {"sites": {"Ti": {"Vzz_1e21_V_per_m2": -3.46, "asymmetry": 0.04, "isotope": "49Ti", "quadrupole_coupling_size_MHz": 20.7, "highest_NQR_line_MHz": 4.43}, "Ni": {"Vzz_1e21_V_per_m2": -3.09, "asymmetry": 0.0, "isotope": "61Ni", "quadrupole_coupling_size_MHz": 12.1, "highest_NQR_line_MHz": 6.06}, "Ga": {"Vzz_1e21_V_per_m2": 3.97, "asymmetry": 0.85, "Vzz_axis": "at right angles to c (towards a neighbouring Ga)", "isotope": "69Ga", "quadrupole_coupling_size_MHz": 16.4, "highest_NQR_line_MHz": 9.14}}}, "ground_state": {"method": "r²SCAN", "program": "our DFT code", "energy_above_hull_meV_per_atom": 94, "magnetic_order": "none"}, "notes_on_the_results": {"notes": ["By Löwdin's projections, Ga's p orbital along the axis of Vzz holds 0.80 electrons, and the two across it 0.96 each on average. These counts move charge from anions to cations, so they compare only between sites with like neighbours, and to about 0.03 electron. In our tests an imbalance of under 0.2 electron followed the gradient poorly.", "At Ti and Ni, a coarser mesh of k-points may change the gradient by up to a quarter, or by 0.04 × 10²¹ V/m² where it is small.", "Where the asymmetry is near 1, Vzz's sign and axis say little."]}, "run_times": {"this_property": ["Our DFT code, r²SCAN single point with electric field gradients (10 atoms, 2,600 k-points): 24 s on 16 vCPUs (Intel Xeon).", "Our DFT code, r²SCAN single point with electric field gradients (10 atoms, 1,296 k-points): 50 s on 4 vCPUs (Intel Xeon).", "Our DFT code, r²SCAN single point (10 atoms, 576 k-points): 34 s on 4 vCPUs (Intel Xeon).", "Together these used 12 vCPU-minutes."]}}